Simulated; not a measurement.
{"material": "KNbO₃/CaHf₀.₅Ti₀.₅O₃ on NdScO₃(001)", "family": "junctions of perovskite oxides", "design": {"substrate": "NdScO3", "face": "001", "first": "KNbO3", "second": "CaHf0.5Ti0.5O3"}, "junction": "KNbO₃/CaHf₀.₅Ti₀.₅O₃ on NdScO₃(001)", "structure": "perovskite", "substrate": "NdScO₃", "face": "(001)", "method": {"program": "dft", "version": "0.2.0 for most permittivities and relaxations of superlattices", "settings": "PAW at 520 eV. Each layer is relaxed in r²SCAN as a strained bulk crystal. Its band edges are those of a dielectric-dependent hybrid, which is PBE0 with its share of exact exchange set once to the inverse of the layer's electronic permittivity in r²SCAN. r²SCAN adds the shifts from a finer k-mesh and from spin–orbit coupling. The potentials at the atoms of an r²SCAN superlattice line up the two layers, whose middles are held while the interfaces relax, and the barriers are the mean of its two interfaces'."}, "check_against_measurements": {"summary": "The barrier for holes was compared with five measured junctions (Schafranek et al., 2011; Treske et al., 2015; Baniecki et al., 2017; Kim et al., 2019; Hoffmann et al., 2026), which are too few for a verdict. Two of the five are photoemission values that their authors think 0.3 and 0.4 eV too small, and two more junctions were left out since laboratories disagree. Its mean error was 0.58 eV in a value, more than the measured values' mean size of 0.34 eV, and 0.43 eV in a change between two junctions, which beats predicting no change (0.73 eV) only through one of the five. Two barriers calculated as 1.1 eV were measured as 0.16 and 0.30 eV, and one calculated as −0.54 eV as 0.15 eV. HSE06, which hadn't been chosen beforehand, did better on the same five, with 0.37 eV in a value and 0.16 eV in a change. The barrier for electrons did worse than predicting no change, with a mean error of 1.2 eV on six junctions, whose values were derived from valence offsets and gaps, or from tunnelling fits that their authors call underestimates (Kim et al., 2017 and 2019; Cho et al., 2021). Alloys and the gaps are unchecked.", "properties": {"barrier for holes": {"bar": "missed, with too few cases, an error in a change of 0.43 eV, against a bar of 0.35 and 0.73 for predicting no change, and an error in a value of 0.58 eV, against a bar of 0.17", "least_change_taken_as_resolved": "0.75 eV"}}, "failed": {"barrier for electrons": "an error in a change of 0.83 eV, against a bar of 0.13 and 0.27 for predicting no change"}}, "warnings": "An alloy is one small ordered cell, the interfaces are undoped, and the atoms don't vibrate. Whether a layer could be grown, or would relax its strain, separate or take another structure, is untested. Each bulk layer keeps a centre of inversion, so a ferroelectric is calculated unpolarised. The superlattice's free planes can polarise. In five junctions with a titanate, barring their moves in the plane changed the r²SCAN line-up by up to 0.05 eV. Relaxed in the DFT code's r²SCAN, eleven alloys' lattice constants lay from 0.1% below to 0.8% above the interpolated ones, so an alloy's strains can be out by that much. Two B cations in equal amounts are in rock-salt order, whose gap may be far from a random alloy's. The layers share an AO plane at one interface and a BO₂ plane at the other, and the barriers are the mean of the two. Those planes leave no charge even where the cations' valences differ, so any electron gas is left out.", "definitions": "The barrier for electrons is the second layer's conduction edge less the first's, and that for holes is the first's valence edge less the second's. Of the four methods, the last is the result, and the only one that the check against measurements speaks of. The substrate only sets the lattice in the plane. Strain is positive under tension, against a lattice that in an alloy is interpolated linearly between calculated ones.", "barriers_from_the_first_layer_into_the_second_eV": {"r²SCAN": {"electrons": 1.203, "holes": 0.113}, "HSE06": {"electrons": 1.497, "holes": 0.12}, "dielectric-dependent hybrid": {"electrons": 1.542, "holes": 0.314}, "that hybrid with spin–orbit coupling": {"electrons": 1.572, "holes": 0.309}}, "calculated_alignment": "straddling (type I)", "layers": [{"material": "KNbO₃", "is_an_ordered_model_of_an_alloy": false, "strains_along_the_cell_vectors_in_the_plane_percent": [0.55, 0.55], "principal_strains_in_the_plane_percent": [0.55, 0.55], "strain_along_the_growth_percent": -0.2, "mean_bonds_A": {"Nb–O": 2.004}, "mean_B_O_B_angles_degrees": {"in the plane": 180.0, "across the plane": 180.0}, "electronic_permittivity_r2scan": 5.76, "share_of_exact_exchange": 0.174, "orbitals_of_the_edges_r2scan": {"valence": {"O 2p": 1.0}, "conduction": {"Nb 4d": 1.0}}, "gap_eV": {"r²SCAN": 1.913, "HSE06": 2.79, "dielectric-dependent hybrid": 2.897, "that hybrid with spin–orbit coupling": 2.856}, "structure_before_relaxing_A": {"symbols": ["O", "O", "O", "O", "O", "O", "O", "O", "O", "O", "O", "O", "Nb", "Nb", "Nb", "Nb", "K", "K", "K", "K"], "cell": [[5.683, 0.0, 0.0], [0.0, 5.683, 0.0], [0.0, 0.0, 7.965814]], "positions": [[1.278675, 1.562825, -0.199174], [4.120175, 1.278675, 0.199174], [1.562825, 4.404325, -0.199174], [4.404325, 4.120175, 0.199174], [0.28411, 0.0, 1.991454], [2.55739, 2.8415, 1.991454], [1.278675, 1.562825, 4.182081], [4.120175, 1.278675, 3.783733], [1.562825, 4.404325, 4.182081], [4.404325, 4.120175, 3.783733], [-0.28411, 0.0, 5.974361], [3.12561, 2.8415, 5.974361], [0.0, 0.0, 0.0], [2.8415, 2.8415, 0.0], [0.0, 0.0, 3.982907], [2.8415, 2.8415, 3.982907], [2.8415, 0.0, 1.991454], [0.0, 2.8415, 1.991454], [2.8415, 0.0, 5.974361], [0.0, 2.8415, 5.974361]]}, "structure_after_relaxing_A": {"symbols": ["O", "O", "O", "O", "O", "O", "O", "O", "O", "O", "O", "O", "Nb", "Nb", "Nb", "Nb", "K", "K", "K", "K"], "cell": [[5.683, 0.0, 0.0], [0.0, 5.683, 0.0], [0.0, 0.0, 7.975807]], "positions": [[1.420755, 1.420757, 7.975786], [4.262255, 1.420743, 2.1e-05], [1.420745, 4.262257, 7.975786], [4.262245, 4.262243, 2.1e-05], [2.2e-05, 1.5e-05, 1.993952], [2.841478, 2.841515, 1.993952], [1.420755, 1.420757, 3.987924], [4.262255, 1.420743, 3.987883], [1.420745, 4.262257, 3.987924], [4.262245, 4.262243, 3.987883], [5.682978, -1.5e-05, 5.981855], [2.841522, 2.841485, 5.981855], [-0.0, -0.0, 0.0], [2.8415, 2.8415, 0.0], [-0.0, -0.0, 3.987904], [2.8415, 2.8415, 3.987904], [2.841485, -1e-06, 1.993952], [1.5e-05, 2.841499, 1.993952], [2.841515, 1e-06, 5.981855], [-1.5e-05, 2.841501, 5.981855]]}}, {"material": "CaHf₀.₅Ti₀.₅O₃", "is_an_ordered_model_of_an_alloy": true, "strains_along_the_cell_vectors_in_the_plane_percent": [2.93, 2.93], "principal_strains_in_the_plane_percent": [2.93, 2.93], "strain_along_the_growth_percent": -1.61, "mean_bonds_A": {"Hf–O": 2.094, "Ti–O": 1.992}, "mean_B_O_B_angles_degrees": {"in the plane": 153.2, "across the plane": 148.0}, "electronic_permittivity_r2scan": 4.78, "share_of_exact_exchange": 0.209, "orbitals_of_the_edges_r2scan": {"valence": {"O 2p": 0.989}, "conduction": {"O 2p": 0.033, "Hf 5d": 0.184, "Ti 3d": 0.779}}, "gap_eV": {"r²SCAN": 3.229, "HSE06": 4.407, "dielectric-dependent hybrid": 4.753, "that hybrid with spin–orbit coupling": 4.736}, "structure_before_relaxing_A": {"symbols": ["O", "O", "O", "O", "O", "O", "O", "O", "O", "O", "O", "O", "Hf", "Ti", "Ti", "Hf", "Ca", "Ca", "Ca", "Ca"], "cell": [[5.683, 0.0, 0.0], [0.0, 5.683, 0.0], [0.0, 0.0, 7.673683]], "positions": [[1.278675, 1.562825, -0.191839], [4.120175, 1.278675, 0.191839], [1.562825, 4.404325, -0.191839], [4.404325, 4.120175, 0.191839], [0.284155, 0.0, 1.918421], [2.557345, 2.8415, 1.918421], [1.278675, 1.562825, 4.028681], [4.120175, 1.278675, 3.645003], [1.562825, 4.404325, 4.028681], [4.404325, 4.120175, 3.645003], [-0.284155, 0.0, 5.755262], [3.125655, 2.8415, 5.755262], [0.0, 0.0, 0.0], [2.8415, 2.8415, 0.0], [0.0, 0.0, 3.836842], [2.8415, 2.8415, 3.836842], [2.8415, 0.0, 1.918421], [0.0, 2.8415, 1.918421], [2.8415, 0.0, 5.755262], [0.0, 2.8415, 5.755262]]}, "structure_after_relaxing_A": {"symbols": ["O", "O", "O", "O", "O", "O", "O", "O", "O", "O", "O", "O", "Hf", "Ti", "Ti", "Hf", "Ca", "Ca", "Ca", "Ca"], "cell": [[5.683, 0.0, 0.0], [0.0, 5.683, 0.0], [-0.003273, 0.0, 7.682498]], "positions": [[1.239213, 1.669492, 7.319873], [4.006763, 1.230005, 0.370436], [1.672963, 4.452995, 7.312062], [4.440514, 4.013508, 0.362626], [0.525466, 0.159592, 1.982626], [2.314398, 3.001092, 1.858623], [1.163627, 1.611495, 4.211685], [4.082349, 1.172008, 3.478624], [1.597377, 4.510992, 4.203875], [4.5161, 4.071505, 3.470813], [5.154261, -0.159592, 5.699872], [3.365329, 2.681908, 5.823876], [-0.0, 0.0, -0.0], [2.8415, 2.8415, -0.0], [-0.001637, 0.0, 3.841249], [2.839863, 2.8415, 3.841249], [2.894323, -0.23993, 1.911432], [-0.054459, 2.60157, 1.929817], [2.785404, 0.23993, 5.771066], [0.051186, 3.08143, 5.752682]]}}], "superlattice": {"thicknesses_A": {"CaHf₀.₅Ti₀.₅O₃": 21.1, "KNbO₃": 25.9}, "atoms_held": [1, 3, 6, 8, 11, 14, 17, 20, 23, 26, 29, 31, 34, 36, 39, 42, 45, 48, 51, 53, 56, 59, 63, 66, 70, 73, 76, 79, 82, 85, 89, 92, 95, 98, 102, 105, 108, 111, 115, 118], "structure_before_relaxing_A": {"symbols": ["O", "O", "O", "O", "O", "O", "O", "O", "O", "O", "O", "O", "O", "O", "O", "O", "O", "O", "O", "O", "O", "O", "O", "O", "O", "O", "O", "O", "O", "O", "O", "O", "O", "Hf", "Hf", "Hf", "Ti", "Ti", "Ti", "Ti", "Ti", "Hf", "Hf", "Hf", "Ca", "Ca", "Ca", "Ca", "Ca", "Ca", "Ca", "Ca", "Ca", "Ca", "Ca", "O", "O", "O", "O", "O", "O", "O", "O", "O", "O", "O", "O", "O", "O", "O", "O", "O", "O", "O", "O", "O", "O", "O", "O", "O", "O", "O", "O", "O", "O", "O", "O", "O", "O", "O", "O", "O", "O", "O", "Nb", "Nb", "Nb", "Nb", "Nb", "Nb", "Nb", "Nb", "Nb", "Nb", "Nb", "Nb", "Nb", "K", "K", "K", "K", "K", "K", "K", "K", "K", "K", "K", "K", "K"], "cell": [[5.683, 0.0, 0.0], [0.0, 5.683, 0.0], [-0.009001, 0.0, 47.048242]], "positions": [[1.233485, 1.669492, 46.685617], [1.239213, 1.669492, 7.319873], [1.23594, 1.669492, 15.002371], [4.00349, 1.230005, 8.052934], [4.000217, 1.230005, 15.735432], [1.667235, 4.452995, 46.677806], [1.672963, 4.452995, 7.312062], [1.66969, 4.452995, 14.99456], [4.437241, 4.013508, 8.045124], [4.433968, 4.013508, 15.727622], [0.525466, 0.159592, 1.982626], [0.522193, 0.159592, 9.665124], [0.51892, 0.159592, 17.347622], [2.314398, 3.001092, 1.858623], [2.311125, 3.001092, 9.541121], [2.307852, 3.001092, 17.223619], [1.163627, 1.611495, 4.211685], [1.160354, 1.611495, 11.894183], [1.157081, 1.611495, 19.576681], [4.082349, 1.172008, 3.478624], [4.079076, 1.172008, 11.161122], [4.075803, 1.172008, 18.84362], [1.597377, 4.510992, 4.203875], [1.594104, 4.510992, 11.886373], [1.590831, 4.510992, 19.568871], [4.5161, 4.071505, 3.470813], [4.512827, 4.071505, 11.153311], [4.509554, 4.071505, 18.835809], [5.154261, 5.523408, 5.699872], [5.150988, 5.523408, 13.38237], [3.365329, 2.681908, 5.823876], [3.362056, 2.681908, 13.506374], [3.358783, 2.681908, 21.188872], [0.0, 0.0, -0.0], [5.679727, 0.0, 7.682498], [5.676454, 0.0, 15.364996], [2.838227, 2.8415, 7.682498], [2.834954, 2.8415, 15.364996], [5.681363, 0.0, 3.841249], [5.67809, 0.0, 11.523747], [5.674817, 0.0, 19.206245], [2.839863, 2.8415, 3.841249], [2.83659, 2.8415, 11.523747], [2.833317, 2.8415, 19.206245], [2.894323, 5.44307, 1.911432], [2.89105, 5.44307, 9.59393], [2.887777, 5.44307, 17.276428], [5.628541, 2.60157, 1.929817], [5.625268, 2.60157, 9.612315], [5.621995, 2.60157, 17.294813], [2.785404, 0.23993, 5.771066], [2.782131, 0.23993, 13.453564], [0.051186, 3.08143, 5.752682], [0.047913, 3.08143, 13.43518], [0.04464, 3.08143, 21.117678], [1.411754, 1.420757, 23.1208], [1.411754, 1.420757, 31.096607], [1.411754, 1.420757, 39.072414], [4.253254, 1.420743, 23.120842], [4.253254, 1.420743, 31.096649], [4.253254, 1.420743, 39.072456], [4.262255, 1.420743, 2.1e-05], [1.411744, 4.262257, 23.1208], [1.411744, 4.262257, 31.096607], [1.411744, 4.262257, 39.072414], [4.253244, 4.262243, 23.120842], [4.253244, 4.262243, 31.096649], [4.253244, 4.262243, 39.072456], [4.262245, 4.262243, 2.1e-05], [5.674021, 1.5e-05, 25.114773], [5.674021, 1.5e-05, 33.09058], [5.674021, 1.5e-05, 41.066387], [2.832477, 2.841515, 25.114773], [2.832477, 2.841515, 33.09058], [2.832477, 2.841515, 41.066387], [1.411754, 1.420757, 27.108745], [1.411754, 1.420757, 35.084552], [1.411754, 1.420757, 43.060359], [4.253254, 1.420743, 27.108704], [4.253254, 1.420743, 35.084511], [4.253254, 1.420743, 43.060318], [1.411744, 4.262257, 27.108745], [1.411744, 4.262257, 35.084552], [1.411744, 4.262257, 43.060359], [4.253244, 4.262243, 27.108704], [4.253244, 4.262243, 35.084511], [4.253244, 4.262243, 43.060318], [5.673977, 5.682985, 21.126869], [5.673977, 5.682985, 29.102676], [5.673977, 5.682985, 37.078483], [5.673977, 5.682985, 45.05429], [2.832521, 2.841485, 29.102676], [2.832521, 2.841485, 37.078483], [2.832521, 2.841485, 45.05429], [5.673999, 0.0, 23.120821], [5.673999, 0.0, 31.096628], [5.673999, 0.0, 39.072435], [2.832499, 2.8415, 23.120821], [2.832499, 2.8415, 31.096628], [2.832499, 2.8415, 39.072435], [2.8415, 2.8415, -0.0], [5.673999, 0.0, 27.108725], [5.673999, 0.0, 35.084532], [5.673999, 0.0, 43.060339], [2.832499, 2.8415, 27.108725], [2.832499, 2.8415, 35.084532], [2.832499, 2.8415, 43.060339], [2.832484, 5.682999, 25.114773], [2.832484, 5.682999, 33.09058], [2.832484, 5.682999, 41.066387], [5.674014, 2.841499, 25.114773], [5.674014, 2.841499, 33.09058], [5.674014, 2.841499, 41.066387], [2.832514, 1e-06, 21.126869], [2.832514, 1e-06, 29.102676], [2.832514, 1e-06, 37.078483], [2.832514, 1e-06, 45.05429], [5.673984, 2.841501, 29.102676], [5.673984, 2.841501, 37.078483], [5.673984, 2.841501, 45.05429]]}, "structure_after_relaxing_A": {"symbols": ["O", "O", "O", "O", "O", "O", "O", "O", "O", "O", "O", "O", "O", "O", "O", "O", "O", "O", "O", "O", "O", "O", "O", "O", "O", "O", "O", "O", "O", "O", "O", "O", "O", "Hf", "Hf", "Hf", "Ti", "Ti", "Ti", "Ti", "Ti", "Hf", "Hf", "Hf", "Ca", "Ca", "Ca", "Ca", "Ca", "Ca", "Ca", "Ca", "Ca", "Ca", "Ca", "O", "O", "O", "O", "O", "O", "O", "O", "O", "O", "O", "O", "O", "O", "O", "O", "O", "O", "O", "O", "O", "O", "O", "O", "O", "O", "O", "O", "O", "O", "O", "O", "O", "O", "O", "O", "O", "O", "O", "Nb", "Nb", "Nb", "Nb", "Nb", "Nb", "Nb", "Nb", "Nb", "Nb", "Nb", "Nb", "Nb", "K", "K", "K", "K", "K", "K", "K", "K", "K", "K", "K", "K", "K"], "cell": [[5.683, 0.0, 0.0], [0.0, 5.683, 0.0], [-0.009001, 0.0, 47.048242]], "positions": [[1.253603, 1.654147, 46.934163], [1.239213, 1.669492, 7.319873], [1.241266, 1.662432, 14.981214], [4.00349, 1.230005, 8.052934], [3.993666, 1.226122, 15.724957], [1.660168, 4.457934, 46.933146], [1.672963, 4.452995, 7.312062], [1.662623, 4.44888, 14.996007], [4.437241, 4.013508, 8.045124], [4.428656, 4.024756, 15.751764], [0.47173, 0.153607, 2.004471], [0.522193, 0.159592, 9.665124], [0.501641, 0.183187, 17.343506], [2.359507, 2.984082, 1.917769], [2.311125, 3.001092, 9.541121], [2.302328, 2.975625, 17.209146], [1.163136, 1.621755, 4.222016], [1.160354, 1.611495, 11.894183], [1.026532, 1.662603, 19.524834], [4.070921, 1.156296, 3.499906], [4.079076, 1.172008, 11.161122], [4.043532, 1.206881, 18.833891], [1.615965, 4.522135, 4.212507], [1.594104, 4.510992, 11.886373], [1.40569, 4.416869, 19.412678], [4.54089, 4.054235, 3.500702], [4.512827, 4.071505, 11.153311], [4.391094, 4.121487, 18.935948], [5.147265, 5.519532, 5.7103], [5.150988, 5.523408, 13.38237], [3.383407, 2.673117, 5.844126], [3.362056, 2.681908, 13.506374], [3.184821, 2.8153, 21.219041], [0.004372, -0.051292, 0.002683], [5.679727, 0.0, 7.682498], [5.664019, 0.009725, 15.357009], [2.838227, 2.8415, 7.682498], [2.816487, 2.833854, 15.357729], [5.647839, -0.011515, 3.850348], [5.67809, 0.0, 11.523747], [5.719512, 0.008946, 19.172632], [2.834779, 2.846316, 3.883758], [2.83659, 2.8415, 11.523747], [2.774143, 2.776425, 19.187699], [2.843606, 5.45826, 1.927183], [2.89105, 5.44307, 9.59393], [2.900779, 5.416722, 17.278773], [5.645269, 2.584398, 1.953205], [5.625268, 2.60157, 9.612315], [5.586921, 2.639008, 17.358502], [2.778404, 0.243605, 5.780612], [2.782131, 0.23993, 13.453564], [0.051189, 3.082034, 5.762239], [0.047913, 3.08143, 13.43518], [-0.069836, 3.151824, 21.058193], [1.370701, 1.422911, 22.998311], [1.411754, 1.420757, 31.096607], [1.417701, 1.462891, 39.057977], [4.251512, 1.397601, 23.229388], [4.253254, 1.420743, 31.096649], [4.245793, 1.463652, 39.071737], [4.072634, 1.317033, 0.332185], [1.370797, 4.174729, 22.974182], [1.411744, 4.262257, 31.096607], [1.410106, 4.299257, 39.056976], [4.245074, 4.23599, 23.240287], [4.253244, 4.262243, 31.096649], [4.255067, 4.29984, 39.070946], [4.394819, 4.080852, 0.348559], [5.767061, -0.021411, 25.130908], [5.674021, 1.5e-05, 33.09058], [5.694774, 0.006445, 41.041134], [2.783118, 2.825409, 25.121386], [2.832477, 2.841515, 33.09058], [2.806111, 2.852386, 41.055419], [1.447111, 1.430395, 27.141452], [1.411754, 1.420757, 35.084552], [1.404153, 1.409258, 43.072935], [4.290374, 1.414754, 27.090148], [4.253254, 1.420743, 35.084511], [4.254236, 1.414789, 42.991521], [1.451207, 4.253747, 27.141065], [1.411744, 4.262257, 35.084552], [1.423212, 4.241172, 43.072778], [4.284386, 4.271564, 27.093846], [4.253244, 4.262243, 35.084511], [4.24099, 4.247237, 42.991179], [5.454764, 5.556807, 21.208917], [5.682133, 5.681279, 29.107126], [5.673977, 5.682985, 37.078483], [5.558879, 5.665944, 44.985304], [2.863744, 2.838918, 29.108822], [2.832521, 2.841485, 37.078483], [2.956042, 2.835778, 45.051367], [5.643571, 0.154422, 23.103169], [5.673999, 0.0, 31.096628], [5.674654, -0.13228, 39.076821], [2.840027, 2.978933, 23.1465], [2.832499, 2.8415, 31.096628], [2.82985, 2.713264, 39.050766], [2.778865, 2.81469, -0.046652], [5.538444, 0.002594, 27.09807], [5.673999, 0.0, 35.084532], [5.665668, 0.157712, 43.058373], [2.689847, 2.844222, 27.128531], [2.832499, 2.8415, 35.084532], [2.841198, 2.993568, 43.008711], [2.791955, 5.718831, 25.136216], [2.832484, 5.682999, 33.09058], [2.828629, 5.696584, 41.043793], [5.644676, 2.876226, 25.141272], [5.674014, 2.841499, 33.09058], [5.677429, 2.850215, 41.043854], [2.819156, 0.066257, 21.146542], [2.803869, 0.000452, 29.12224], [2.832514, 1e-06, 37.078483], [2.827504, 0.066458, 44.98426], [5.640017, 2.841821, 29.120093], [5.673984, 2.841501, 37.078483], [5.670039, 2.905886, 44.988805]]}}, "run_times": ["r²SCAN relaxation of a strained layer in the DFT code, 4 runs (20 atoms): 21 to 89 s each on 16 vCPUs (AMD EPYC, Intel Xeon).", "r²SCAN bands and permittivity of a strained layer in the DFT code, 2 runs (20 atoms): 143 to 339 s each on 16 vCPUs (Intel Xeon).", "r²SCAN, HSE06, dielectric-dependent hybrid and spin–orbit levels of a strained layer in the DFT code, 2 runs (20 atoms): 98 to 210 s each on 16 vCPUs (Intel Xeon).", "r²SCAN relaxation of the superlattice (120 atoms): 329 s on 16 vCPUs (Intel Xeon)."]}